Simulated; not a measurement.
{"formula": "CsTmZnSe3", "space_group": "Cmcm", "property": "band gap", "method": {"name": "HSE06, without phonons or spin–orbit coupling", "program": "our DFT code", "known_error": "In our tests on six semiconductors with 4f electrons in the core, HSE06's gap was narrower than the measured one, mostly an edge of absorption, by 0.35 eV on average and by up to 0.6."}, "notes": ["Real 4f levels can lie within the gap, and absorb light below it.", "Coordinates of k are in the reciprocal axes of the conventional cell.", "The remaining notes are on the crystal's structure and ground state.", "Tm is calculated as trivalent, with its 4f electrons held in the core, so their moment and levels are left out. Its PAW file is pslibrary's, regenerated with an added f projector that was set by agreement with VASP.", "Tm's empty 4f level may really lie below the conduction band, and narrow the gap."], "values": {"band_gap_eV": 3.07, "gap_type": "indirect", "valence_top_at": "Γ", "conduction_bottom_at": "zone-boundary point k = (0, 1, 0)", "least_direct_gap_eV": 3.16, "least_direct_gap_at": "zone-boundary point k = (0, 1, 0)"}, "structure": {"cell": {"a": 4.08, "b": 15.806, "c": 10.761}, "sites": [["Cs", "4c", 0, 0.2583, 0.25], ["Tm", "4a", 0, 0, 0], ["Zn", "4c", 0, 0.5407, 0.25], ["Se", "4c", 0, 0.946, 0.25], ["Se", "8f", 0, 0.3822, 0.5556]], "relaxed_in": "r²SCAN+rVV10", "starting_structure": "a measured one from the Crystallography Open Database"}, "ground_state": {"method": "r²SCAN+rVV10", "program": "our DFT code", "energy_above_hull_meV_per_atom": 0, "band_gap_eV": 2.59, "magnetic_order_without_4f_moments": "none"}, "run_times": {"this_property": ["Our DFT code, HSE06 single point with band energies (12 atoms, 48 k-points, bands at 1 k-point): 2.8 min on 16 vCPUs (AMD EPYC)."]}}